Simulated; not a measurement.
{"formula": "Ba2VN3", "space_group": "Cmce", "property": "point defect", "of": {"defect": "K on Ba's site", "site": ["Ba", "8f", 0, 0.0558, 0.1456]}, "method": {"name": "r²SCAN supercell at one k-point, searched from several starting structures in PBEsol, relaxed in VASP, given its energies by single points in our DFT code, corrected for its size, and set against HSE06's band edges", "program": "VASP 6.6.1 for the supercells' structures, with our DFT code for their energies, our DFT code for the band edges and the permittivity, and pydefect 0.10.1 for the correction", "known_error": "Twenty-four acceptors' levels were 0.26 eV from measured ones on average, and mostly too deep, and localised holes were up to 0.8 eV too deep; formation energies were 0.5 eV off for Schottky and Frenkel pairs, nearly all in halides, and a like calculation of neutral oxygen vacancies was 0.8 eV off. All those tests but the oxygen vacancies' had VASP's energies for the supercells, and not our DFT code's. The cells weren't relaxed again in our DFT code, which would usually change the energies only slightly."}, "notes": ["Charges from +1 to −1 were calculated, in a supercell of 72 atoms whose images lie 10.6 Å apart. There, at one mean-value k-point, away from Γ, VASP relaxed eleven defect structures with PBEsol, and then, with r²SCAN, the best at each charge that the defect held. A relaxation stops, often at its first step in the second functional, once it is predicted to gain under 4 meV more in the first or 8 meV in the second, and that gain is counted. One that runs out of steps may have up to 50 meV left. The size correction (after Kumagai and Oba) uses a static permittivity of 18 to 26 by axis. Of two sites it is on the one that is lowest at a charge of −1, by 0.48 eV in PBEsol. Its other charges were started only there, and on another site its levels may differ.", "The remaining notes are on the crystal's structure and ground state.", "The gap in r²SCAN is typically 20 to 30% too narrow, by our tests."], "caution": "Some of these results are doubtful; see the notes after them.", "structure": {"cell": {"a": 5.885, "b": 11.576, "c": 12.998}, "sites": [["Ba", "8f", 0, 0.0558, 0.1456], ["Ba", "8f", 0, 0.1411, 0.5775], ["V", "8f", 0, 0.245, 0.3321], ["N", "8e", 0.25, 0.277, 0.25], ["N", "8f", 0, 0.0961, 0.3658], ["N", "8f", 0, 0.1665, 0.9426]], "relaxed_in": "r²SCAN", "starting_structure": "a calculated one from the Materials Project"}, "values": {"host_band_gap_eV": 2.4, "stable_charges": null, "transition_levels": [{"charges": "0/-1", "above_valence_band_eV": null, "below_conduction_band_eV": null}], "formation_energy_with_fermi_level_at_valence_band_top_eV": {"+1": null, "0": 1.29, "-1": 1.56}, "formation_energy_with_fermi_level_in_mid_gap_eV": 0.36, "growth_for_these_energies": {"favours_the_defect": "most", "chemical_potentials_from_elements_at_0_K_eV": {"K": 0.0, "Ba": -1.49}, "in_equilibrium_with": ["elemental K", "N₂ gas at 1000 K and 1 bar", "solid KVN₂ from the Materials Project"]}, "unpaired_electrons": {"0": 1, "-1": 0}}, "ground_state": {"method": "r²SCAN", "program": "our DFT code", "energy_above_hull_meV_per_atom": 0, "magnetic_order": "none"}, "notes_on_the_results": {"notes": ["Aligned by the mean electrostatic potential, HSE06's valence-band top lies 0.40 eV below r²SCAN's, and its conduction-band bottom 0.26 eV above r²SCAN's, whose gap is 1.75 eV with the supercell's settings. Unless it is said below, a deep level stays put while those edges move, so its depth changes by that edge's shift.", "The formation energies and levels are from single points in our DFT code with r²SCAN, at the same k-point, on the structures that VASP relaxed: the perfect cell's and the defect's at charges of +1 and −1, and also as the trapped hole distorts it. The elements' energies are our DFT code's too, as the chemical potentials are. The structures, the spins, the orbitals that decide which states count and the relaxation that follows a capture are VASP's. So are r²SCAN's own gap and band edges above.", "At the level (0/−1) the hole is localised on and around one N (one with 4 Ba, 1 K and 1 V neighbours), though it is at the point of spreading. Its energy is taken from the orbital that it empties, in the distorted cell with that orbital filled, since r²SCAN would spread it out, and moves with the valence-band top from r²SCAN to HSE06. In our tests holes that spread this far over their neighbours came out 0.2 to 0.3 eV too deep in a cell of the usual size. So this acceptor may really be shallow. It isn't known whether the defect can turn positive, since no starting structure put a second hole into the first one's distortion.", "At a charge of −1, it has 7 N at 2.89 to 3.25 Å and 1 V at 3.24 Å, where Ba had 7 N at 2.82 to 3.25 Å and 1 V at 3.27 Å. At a charge of 0 the defect has the localised hole. 30% of its orbital is on one N, with 37% in all on two more N nearby. The first N's bond to V, of 1.78 Å, hardly changes, its 4 bonds to Ba, of 2.74 to 2.94 Å, lengthen by between 0.01 and 0.08 Å, and its bond to K, of 2.95 Å, lengthens by 0.07 Å.", "At a charge of +1 it or the atoms near it can rearrange, but the best such structure that was found didn't come out stable: it has 8 N at 2.67 to 3.37 Å and 1 V at 3.17 Å, where Ba had 7 N at 2.82 to 3.25 Å and 1 V at 3.27 Å, and one N atom has moved 1.7 Å towards the defect's site, and two N have formed a bond of 1.41 Å.", "The following capture's numbers are only for information, and aren't settled, since the carrier is loosely trapped, and in GaN such a one's emission came out 0.8 eV too low. At a charge of 0 the defect can capture an electron from the conduction-band bottom, which frees 2.14 eV. The atoms then move, by 1.9 amu^½ Å in mass-weighted distance, and give 0.31 eV to phonons, so the emission peaks at 1.83 eV. Of that relaxation, 0.16 eV is the correction for the cell's size, mostly for the ions' polarisation beyond it. The motion and its forces are only those within the cell. By the forces that set off that motion, the phonons' mean energy is 64 meV, and so the Huang–Rhys factor is 4.8. That makes the band 0.33 eV wide at half its height in the cold, and 0.36 eV at 300 K. The two states' parabolas cross 2.7 eV up, which is the classical barrier to capture without light. Any error in HSE06's gap passes into these energies.", "N₂ is taken as no richer than at 1000 K and 1 bar, and all else is at 0 K. With the Fermi level less than 0.84 eV below the conduction-band bottom its energy is below zero, so it would form until it had pushed the Fermi level back.", "Only the nearest neighbours are listed, so longer bonds may be left out. HSE06 often makes so wide a gap too narrow, by a few tenths of an eV or, in the widest, by over 2 eV, so levels may lie further from one edge or both than is given, and one just inside the true gap may be missed. The edges' error also passes into the formation energies of charged states, and of those with a shallow or localised carrier.", "With two or more holes, this defect may have a lower structure than the search found, since the atoms around it can then bond or move in more ways than were tried. So the values that this is likeliest to change aren't given, and the others are for the structures that were found.", "The remaining notes are on the crystal's structure and ground state.", "Learned potentials relaxed some other structures of this formula and put them higher, and DFT didn't calculate them, so one may still be lower."]}, "run_times": {"this_property": ["Our DFT code, r²SCAN single point (24 atoms, 24 k-points): 13 s on 4 vCPUs (AMD EPYC).", "Our DFT code, HSE06 single point with band energies (24 atoms, 24 k-points, bands at 1 k-point): 3.1 min on 16 vCPUs (AMD EPYC).", "Our DFT code, r²SCAN single point with band energies (24 atoms, 75 k-points, bands at 4 k-points): 8 s on 16 vCPUs (AMD EPYC).", "Our DFT code, r²SCAN DFPT Γ-point phonons, permittivity and Born charges with their ground state (24 atoms, 48 k-points, further k-points of its own for the field's response): 1.9 min on 16 vCPUs (AMD EPYC).", "pydefect, finite-size charge corrections, 19 runs: 2 to 4 s each on 4 vCPUs, summing to 48 s.", "Our DFT code, r²SCAN single point, 4 runs (72 atoms, 1 k-point): from 27 s to 31 s (charged cell) on 4 vCPUs (Intel Xeon), summing to 1.9 min.", "Our DFT code, r²SCAN single point with band energies (24 atoms, 75 k-points, bands at 13 k-points): 31 s on 4 vCPUs (Intel Xeon).", "Its runs, timed or not, include those on the perfect crystal, and any on an element, but not those behind its hull of competing phases."]}}